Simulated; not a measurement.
{"capacitor": "A film of wurtzite Zn₀.₆₇Mg₀.₃₃O (0001), 8 cation planes thick, at the polar bulk's lattice, between Ti-ended TiC(111) electrodes", "model": "It's a periodic stack at 0 K, which starts as one domain with abrupt, coherent interfaces, though the search may move their outermost anions. One slab of the electrode joins the film's top to the next image's bottom, which shorts the capacitor. The cell's area is 27.2 Å², each plane has 3 of the film's cations, and the electrodes are strained onto it. The alloy is one ordered arrangement, with the same composition in every layer, and its rarer cations in zigzag chains of neighbours across the film, so its gap can differ from a random alloy's. Unless a change is named, the film starts stoichiometric, in whole bilayers. Polarisation is counted from the flat, layered form's, so it points to the metal-polar face.", "method": "Plane-wave PAW DFT in VASP 6.6.1 at 520 eV, with 6 irreducible k-points, Gaussian smearing of 0.15 eV and no spin. For each face the learned potential PET-MAD proposed structures, from a basin-hopping search of the registry and the outermost atoms' places, at one orientation of the electrode. Where it found several low ones, they were ranked by three DFT steps each, in a film of 6 cation planes whose middle was held as in the bulk. The whole stack's atoms and its third cell vector were then relaxed in r²SCAN+rVV10, with PET-MAD proposing the steps. Every other method is a single point on that structure. A barrier is the distance from the Fermi level to the film's band edge, extrapolated to its outermost cations along the straight line of the electrostatic potential at its middle's atoms, whose slope is the field. In a polar (001) fluorite that line is fitted with a tail from each face, which falls to 31% a plane, so its field is the one that the middle would have without the faces' distortions. r²SCAN+rVV10's edges are those of a crystal that repeats the film's middle, on a Γ-centred mesh and without spin–orbit coupling. Each other method's edges are those, moved by its difference from r²SCAN+rVV10 in the bulk. r²SCAN+rVV10, PBEsol, LDA and RPBE, whose gaps are too small, are each self-consistent in the whole stack. The values with HSE06's edges keep r²SCAN+rVV10's potential and Fermi level in the stack. The polarisation is the Berry phase of the crystal that repeats the middle, and the displacement field adds the electrons' response to the film's field, by PBEsol's optical permittivity. A layer's offset is null where it lacks a fifth or more of the bulk's anions. A contact is a pair within 1.2 times the sum of its covalent radii, and isn't a bond where anions lie between two metals.", "known_errors": "These ideal interfaces miss our marks against measured ones, which are rough, oxidised and full of defects. Our 52 barriers with HSE06's edges are a mean of 0.6 eV (28%) off, counting three that we couldn't calculate as wholly wrong, and their changes between electrodes 0.47 eV (94%), with 71% of signs right. In GaN the Fermi level always came out too near the valence band, by up to 1.2 eV. In our own tests, HSE06 in the whole stack differed from its edges alone by a mean of 0.15 eV, and by up to 0.7 (25%). An electrode twice as thick moved two stacks' barriers by up to 0.07 eV (3%), and Quantum ESPRESSO matched VASP's PBEsol barriers to a mean of 0.01 eV (under 1%). The barriers' changes on switching also miss our mark. Eight are a mean of 0.7 eV (130%) from measured ones, which is worse than guessing no change. SrRuO₃'s screening length on BaTiO₃ is 2.1 and 3.4 times two measured ones. An electrode twice as thick moved two stacks' changes by 0.05 eV (14 and 10%). Faces of nearly the same energy can have very different barriers, and the search can miss a lower one. Between HfO₂, Hf₀.₅Zr₀.₅O₂ and ZrO₂ on one electrode, beyond the usual shift between those films, 30% of the barriers differed by over 0.25 eV (14% of their mean), and the worst by 2.5 eV, which can reverse the change on switching. So such a difference may come from the face that was found, and not from the film or electrode.", "numerical_checks": "The relaxation took 8 DFT points, and left a largest force of 0.021 eV/Å. A single point with spin ended with no moment over 0.05 µB. A finer k-mesh moves PBEsol's barriers by up to 0.035 eV (2.2% of its gap), and the voltage across the film from 0.971 to 0.941 V (by 3%).", "doubts": ["The electrode is strained by up to 6.1%.", "Some of these results are doubtful; see the notes after them."], "the_film's_bulk": {"lattice": "stress-free", "atoms_in_its_cell": 12, "that_cell's_r²SCAN+rVV10_edges_A": [5.607, 5.609, 5.167], "angles_deg": [90.0, 90.0, 120.0], "gaps_eV": {"r²SCAN+rVV10": 2.15, "PBEsol": 1.62, "LDA": 1.66, "RPBE": 1.83, "HSE06": 3.45}, "the_polar_phase's_r²SCAN+rVV10_polarisation_across_the_film_uC_per_cm2": 82.8, "its_PBEsol_optical_permittivity": 4.1}, "the_electrodes": {"crystal": "rock-salt TiC", "face": "Ti-ended TiC(111)", "r²SCAN+rVV10_bulk_a_b_c_A": [4.319, 4.319, 4.319], "principal_strains_to_fit_the_film_percent": [6.1, 6.0], "atomic_planes": 7, "atoms_in_its_first_plane": {"Ti": 3}}, "on_switching": {"about": "The downward state is the upward one inverted. Each polarity has its own lowest interfaces, so these include any change in their bonding or registry, which a real electrode may not follow. The effective screening length is ε₀ times the barrier's change over the displacement field's, and is negative where that bonding outweighs the imperfect screening.", "either_electrode": {"electron_barrier_with_the_polarisation_pointing_away_less_towards_it_eV": {"r²SCAN+rVV10": -1.26, "PBEsol": -0.97, "LDA": -0.97, "RPBE": -1.05, "the_methods_agree_in_sign": "yes", "PBEsol_on_a_finer_k-mesh": -0.94}, "r²SCAN+rVV10_effective_screening_length_A": -0.063}}, "polarised_upwards": {"outcome": "It stays polar, with 104% of the bulk's polarisation across its middle.", "between_the_outermost_cation_planes_A": 17.79, "barriers_at_the_bottom_and_top_eV": {"HSE06's edges on r²SCAN+rVV10's line-up": {"for_electrons": [-0.59, 0.66], "for_holes": [4.02, 2.76]}, "r²SCAN+rVV10": {"for_electrons": [-0.98, 0.27], "for_holes": [3.1, 1.85]}, "PBEsol": {"for_electrons": [-1.04, -0.07], "for_holes": [2.63, 1.66]}, "LDA": {"for_electrons": [-1.02, -0.05], "for_holes": [2.66, 1.69]}, "RPBE": {"for_electrons": [-0.96, 0.09], "for_holes": [2.77, 1.72]}, "PBEsol_on_a_finer_k-mesh": {"for_electrons": [-1.0, -0.06], "for_holes": [2.6, 1.66]}}, "upward_field_in_the_film_MV_per_cm": {"r²SCAN+rVV10": 7.1, "PBEsol": 5.5, "LDA": 5.5, "RPBE": 5.9}, "r²SCAN+rVV10_in_the_middle": {"upward_polarisation_of_its_structure_at_no_field_uC_per_cm2": 85.8, "upward_displacement_field_uC_per_cm2": 88.3, "strain_across_the_film_percent": 0.5}, "r²SCAN+rVV10_cation_planes_from_the_bottom": {"height_A": [0.0, 2.61, 5.2, 7.79, 10.39, 12.98, 15.63, 17.79], "cations'_offset_above_their_layer's_anions_A": [0.68, 0.67, 0.65, 0.64, 0.63, 0.62, 0.68, -1.05], "that_offset_in_the_bulk_A": [0.61, 0.61, 0.61, 0.61, 0.61, 0.61, 0.61, 0.61], "states_at_the_Fermi_level_per_eV_and_cation": [0.015, 0.006, 0.003, 0.0012, 0.00069, 0.0049, 0.053, 0.07], "cations'_mean_Bader_charge_e": [1.38, 1.39, 1.4, 1.4, 1.41, 1.4, 0.99, 0.69]}, "r²SCAN+rVV10_interfaces": {"bottom": {"outermost_cations_to_the_electrode's_first_plane_A": 2.65, "that_plane's_buckling_A": 0.0, "outermost_non-metals'_heights_beyond_those_cations_A": {"O": [0.68, 0.68, 0.68]}, "contacts_from_the_film_to_the_electrode": [{"pair": "O–Ti", "per_nm2": 11.0, "shortest_and_mean_A": [1.97, 1.97]}, {"pair": "Zn–Ti", "per_nm2": 22.0, "shortest_and_mean_A": [3.23, 3.23]}, {"pair": "Mg–Ti", "per_nm2": 11.0, "shortest_and_mean_A": [3.27, 3.27]}], "Bader_charge_of_the_electrode's_nearer_half_e_per_nm2": 4.79, "outermost_non-metals'_mean_Bader_charges_e": {"O": -1.41}, "search": "Of 192 structures relaxed on PET-MAD, no other was distinct and low enough to try in DFT."}, "top": {"outermost_cations_to_the_electrode's_first_plane_A": 2.82, "that_plane's_buckling_A": 0.01, "outermost_non-metals'_heights_beyond_those_cations_A": {"O": [-0.43, 1.78, 1.82]}, "contacts_from_the_film_to_the_electrode": [{"pair": "O–Ti", "per_nm2": 22.0, "shortest_and_mean_A": [2.04, 2.06]}, {"pair": "Zn–Ti", "per_nm2": 11.0, "shortest_and_mean_A": [3.18, 3.22]}, {"pair": "Mg–Ti", "per_nm2": 11.0, "shortest_and_mean_A": [3.45, 3.49]}], "this_face_has_reacted": "The electrode took 2 of the film's O in each cell, against 3 of its cations in a plane.", "Bader_charge_of_the_electrode's_nearer_half_e_per_nm2": 8.64, "outermost_non-metals'_mean_Bader_charges_e": {"O": -1.41}, "search": "PET-MAD relaxed 192 structures, and DFT tried 4. In J/m² over the chosen one they had 0.00, 0.09, 0.28, 0.22 in r²SCAN+rVV10, roughly, and 0.00, 0.10, 0.12, 0.16 on PET-MAD."}}, "r²SCAN+rVV10_structure": {"formula": "O24Mg8Zn16Ti12C9", "cell_A": [[5.607, 0.0, 0.0], [-2.804, 4.858, 0.0], [0.866, -1.655, 30.226]], "atoms_x_y_z_A": "Ti -0.03 3.25 -4.93; Ti 2.79 1.64 -4.93; Ti 2.79 4.85 -4.92; C 3.72 3.25 -3.56; C 0.92 1.62 -3.55; C 3.72 0.00 -3.55; Ti 1.86 0.01 -2.65; Ti 4.65 1.63 -2.65; Ti 1.85 3.24 -2.65; O 4.67 1.60 -0.68; O 1.83 0.00 -0.68; O 1.86 3.27 -0.68; Zn 2.79 1.63 -0.02; Zn -0.02 3.24 -0.01; Mg 5.59 0.00 0.03; O 0.00 3.26 1.92; O 2.81 1.61 1.92; O 0.03 0.01 1.96; Zn -0.93 1.63 2.60; Zn 1.88 3.24 2.60; Mg 1.89 0.01 2.62; O 4.67 1.61 4.55; O 1.87 3.24 4.55; O -0.95 4.86 4.57; Mg 2.79 4.86 5.20; Zn 0.00 3.23 5.20; Zn 2.80 1.62 5.20; O -2.80 4.85 7.15; O 0.01 3.24 7.17; O 2.81 1.62 7.17; Mg -0.93 4.86 7.77; Zn -0.92 1.61 7.80; Zn 1.88 3.24 7.81; O -0.97 4.86 9.72; O 4.67 1.60 9.77; O 1.87 3.25 9.78; Zn -0.02 3.25 10.36; Zn 2.79 1.59 10.37; Mg 0.01 0.00 10.43; O -0.04 3.27 12.33; O 2.77 1.57 12.33; O 0.04 0.01 12.41; Zn 1.84 3.21 12.89; Zn 4.64 1.65 12.93; Mg -0.91 4.85 13.12; O 1.77 3.19 14.83; O 4.56 1.66 14.89; O -0.98 4.83 15.13; Mg 2.64 4.85 15.39; Zn -0.01 3.11 15.75; Zn 2.78 1.71 15.75; O 2.59 4.82 17.35; Mg -1.08 4.80 17.61; Zn 1.73 3.02 17.64; Zn 4.59 1.66 18.11; O -1.01 4.84 19.57; O 1.77 3.20 19.60; Ti 0.00 3.35 20.60; Ti 2.55 1.59 20.60; Ti 2.81 4.67 20.61; C 0.82 1.58 21.68; C 0.86 4.85 21.69; C 3.66 3.19 21.69; Ti 4.59 1.59 22.93; Ti 1.78 3.21 23.01; Ti -1.02 4.83 23.01; C 2.72 1.59 24.16; C 2.72 4.83 24.16; C -0.09 3.21 24.16"}}, "notes_on_the_results": {"doubts": ["In this stack, the top face reacted in the search and isn't abrupt, as the electrode took 2 of the film's O in each cell, against 3 of its cations in a plane.", "In this stack, in r²SCAN+rVV10 a band edge at a face is past the Fermi level, so carriers have spilled into the film. "]}, "run_times": ["r²SCAN+rVV10 relaxation of the film's bulk crystal in VASP (12 atoms): 1,563 s on 32 vCPUs (AMD EPYC).", "r²SCAN+rVV10, PBEsol, LDA, RPBE, TASK band edges of the film's bulk crystal in VASP (12 atoms): 233 s on 32 vCPUs (AMD EPYC).", "HSE06 band edges of the film's bulk crystal in VASP (12 atoms): 1,247 s on 32 vCPUs (AMD EPYC).", "r²SCAN+rVV10 Berry phases and PBEsol optical permittivity of the film's bulk crystal in VASP (12 atoms): 594 s on 32 vCPUs (AMD EPYC).", "r²SCAN+rVV10 relaxation of an electrode's bulk crystal in VASP (8 atoms): 642 s on 16 vCPUs (AMD EPYC).", "search for an interface's structure with the learned potential PET-MAD, 2 runs (45 atoms): 155 to 217 s each on 32 vCPUs (AMD EPYC).", "first relaxation of a capacitor with the learned potential PET-MAD, 5 runs (57 to 69 atoms): 10 to 22 s each on 8 vCPUs (AMD EPYC, Intel Xeon).", "r²SCAN+rVV10 relaxation of a capacitor in VASP, with steps from PET-MAD, 6 runs (57 to 69 atoms): 823 to 3,509 s each on 32 vCPUs (AMD EPYC, Intel Xeon).", "r²SCAN+rVV10 single point of a capacitor in VASP, with Bader charges by critic2 (69 atoms): 900 s on 32 vCPUs (AMD EPYC).", "PBEsol, LDA, RPBE single points of a capacitor in VASP (69 atoms): 837 s on 32 vCPUs (AMD EPYC).", "PBEsol single point of a capacitor in VASP (69 atoms): 599 s on 32 vCPUs (AMD EPYC).", "r²SCAN+rVV10 single point of a capacitor with spin in VASP (69 atoms): 1,714 s on 32 vCPUs (Intel Xeon).", "r²SCAN+rVV10 band edges and Berry phase of a crystal that repeats the film's middle in VASP (12 atoms): 55 s on 32 vCPUs (Intel Xeon)."]}